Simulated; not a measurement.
{"formula": "BaEu2PdO5", "space_group": "P4/mbm", "property": "lattice thermal conductivity", "of": {"temperature_K": 600}, "method": {"name": "the phonons' Boltzmann equation with three-phonon, four-phonon and isotope scattering but none by electrons or spins, and wave-like tunnelling between branches, on forces from r²SCAN", "program": "The DFT code, phono3py 4.13 and FourPhonon 1.3, with our own scripts for the force constants", "known_error": "In our tests near 300 K, some in PBEsol, crystals that were too anharmonic for this method or had imaginary modes came out at 0.3 to 4 times the measured value."}, "notes": ["The supercells' electrons are smeared by 0.2 eV, which weakens any anomaly that comes from the Fermi surface.", "Wavevectors q are in the reciprocal axes of the conventional cell.", "The remaining notes are on the crystal's structure and ground state.", "r²SCAN puts Eu's filled 4f levels too high, which narrows the gap of a compound of divalent Eu or closes it, and its volume can be 5% too small. It also binds trivalent Eu too weakly, by about 0.6 eV for each Eu atom beyond its usual error, in our test against measurement.", "Beside the open 4f shell of trivalent Ce, Eu or Yb, the gap in r²SCAN usually opens at the 4f levels, and was 4 to 8 times too narrow in our tests on five oxides.", "r²SCAN can choose the wrong magnetic order, or give one to a crystal that really has none."], "caution": "Some of these results are doubtful; see the notes after them.", "structure": {"cell": {"a": 6.651, "c": 5.909}, "sites": [["Ba", "2a", 0, 0, 0], ["Eu", "4h", 0.1752, 0.6752, 0.5], ["Pd", "2d", 0, 0.5, 0], ["O", "2b", 0, 0, 0.5], ["O", "8k", 0.358, 0.858, 0.25]], "relaxed_in": "r²SCAN", "starting_structure": "a measured one from the Crystallography Open Database"}, "values": {"conductivity_W_per_m_K": null}, "ground_state": {"method": "r²SCAN", "program": "dft", "energy_above_hull_meV_per_atom": 0, "magnetic_order": "ferromagnetic", "kind_of_order_is_decided_in_this_method": false}, "notes_on_the_results": {"notes": ["The conductivity isn't settled, since at 600 K the calculated widths of its phonons are on average 8.4% of their frequencies, and we trust this perturbation theory only up to 8%. The fitted force constants give no imaginary phonon.", "The solution itself came to 1.31 W/(m K), as a mean over directions. That and the figures below may be far off, and count as no values. In our tests, crystals that were too anharmonic mostly came out at 0.4 to 0.9 times their measured conductivities, but CuI at 4 times. The force constants were fitted to the forces in 34 randomly displaced supercells, without the long-range forces of Born charges, which need a gap.", "By direction, the solution came to 1.22 W/(m K) in the plane of a and b, and 1.48 along c.", "The forces are those of the ferromagnetic state that was calculated, at 0 K. Heat that the spins carry is left out, and so is their scattering of phonons. That scattering would lower the lattice's part, above all where the spins are disordered. In r²SCAN the crystal has no gap, or one of under 0.1 eV. Heat that electrons carry, which is most of a good metal's, is left out, and so is their scattering of phonons. In our test, InAs, InSb and black phosphorus, whose calculated gaps are under 0.1 eV, came within 13% of their measured conductivities. Cu, TiC and θ-TaN came within 15% of the lattice's part in published calculations that have that scattering, but W was 4 times as high. Al was about 2 to 3.5 times as high as published even without it. TiN, HfN, TaC and NbC, which were checked for their high values, were 4 to 9 times as high as published lattice parts.", "The heat capacity is 2.73 MJ/(m³ K). In displacements as large as classical thermal motion's, the cubic forces are 24% of the harmonic ones. The strongest bonds set that figure, which says little of a loosely held atom. Over all the modes, most of which carry little heat, the phonons' widths are on average 8.4% of their frequencies. Four-phonon collisions make 19% of the scattering of those that carry the heat.", "Half of the heat is carried by phonons below 57 cm⁻¹, and nine tenths below 266, in a spectrum that reaches 628 and whose widest gap runs from 383 to 567. Half is carried by free paths of over 3.2 nm, in modes that hold 1.3% of the heat capacity. Half is carried by phonons that are faster than 2.3 km/s, and half by those that live longer than 1.6 ps. These medians follow whichever modes still carry the heat, so more scattering can raise them.", "By frequency, in steps of 50 cm⁻¹ from zero, the shares of the heat are 42, 24, 12, 6, 4, 4 and 4%, with 3% above 350. By branch, counted from the lowest at each wavevector, the first 6 carry 18, 21, 18, 2, 2 and 1%, and the other 48 together 37%.", "These are the 8 modes with the largest shares of the heat on this mesh of 441 wavevectors, each with its number of equivalent wavevectors, its frequency, speed and lifetime, and their joint share: branch 3 at q = (0, 0, 1/9), ×2, 35 cm⁻¹, 5.3 km/s, 10 ps, 4.1%; branch 3 at q = (1/7, 0, 1/9), ×8, 47 cm⁻¹, 4.6 km/s, 3.5 ps, 4.1%; branch 3 at q = (1/7, 0, 0), ×4, 35 cm⁻¹, 4.7 km/s, 5.3 ps, 4.0%; branch 2 at q = (1/7, 0, 0), ×4, 21 cm⁻¹, 2.8 km/s, 12 ps, 3.2%; branch 2 at q = (1/7, 0, 1/9), ×8, 28 cm⁻¹, 2.8 km/s, 5.9 ps, 2.6%; branch 1 at q = (1/7, 0, 1/9), ×8, 26 cm⁻¹, 2.6 km/s, 6.7 ps, 2.6%; branch 1 at q = (1/7, 0, 0), ×4, 18 cm⁻¹, 2.5 km/s, 11 ps, 2.4%; branch 3 at q = (1/7, 1/7, 1/9), ×8, 57 cm⁻¹, 4.2 km/s, 2.7 ps, 2.4%. The modes nearest Γ also stand for the longer waves that the mesh misses, so their shares, and those of the lowest frequencies, depend on the mesh. The four-phonon rates are sampled at random, so the lifetime and share of a mode that is scattered mostly that way can be far off.", "It would be 18% higher without four-phonon scattering, the same with one isotope of each element, and the same by relaxation times, which treat every collision as resisting the flow. Tunnelling between modes gives 38% of it, or 0.50 W/(m K), which is left out of the shares of the heat above. Our own correction for the longest sound waves, which phono3py's mesh samples poorly, gives 8% of the conductivity. In grains of 100 nm, whose walls scatter every phonon, it is 1.23 W/(m K), or 94% as much. That includes 0.50 W/(m K) of tunnelling, which was calculated again with the walls' scattering added to the modes' widths. Of the heat in those grains, tunnelling aside, half is carried below 64 cm⁻¹ and nine tenths below 279, and the lowest three branches carry 54%. With tunnelling, the conductivity within such a grain is 1.15 W/(m K) along a, 1.15 along b and 1.38 along c. Tunnelling isn't calculated again for the mean values without four-phonon scattering and with one isotope of each element, but is held at 0.50 W/(m K).", "By the fitted force constants, the lowest optical mode at Γ is 66 cm⁻¹, moving the atoms mostly perpendicular to c, with 100% of its kinetic energy on Eu; and the lowest mode of the waves that double the cell, at X, is 60 cm⁻¹, moving the atoms mostly along c, with 43% of its kinetic energy on Eu and 41% on Ba. A mode can be low because its atoms are heavy, so these shares needn't show which atom is held most loosely.", "At 600 K its phonons are strongly damped. Heat then also shifts their frequencies, which is left out, and can change the value by a third or more.", "Its harmonic spectrum, by frozen waves, isn't settled, since shifts of the atoms by about 0.003 Å changed the energy or the moments by more than harmonic forces allow. So its stability isn't known, and the same may have spoilt the numbers here.", "The remaining notes are on the crystal's structure and ground state.", "Its Eu has a moment of about 6 μB, which marks it as trivalent, or nearly so. The real trivalent ion has no moment in its ground state, since its orbital moment, which is left out here, cancels its spin. r²SCAN also puts its one empty majority-spin 4f level at or just above the Fermi level, which closes any real gap or makes it far too narrow.", "The magnetic order is undecided, since an order that lay near or below parallel spins in rougher runs has no final run on this structure.", "A distortion to a lower symmetry shifts atoms by up to 0.03 Å, which is averaged out in the structure that is given."]}, "run_times": {"this_property": ["Drawing of randomly displaced supercells: 3 s on 4 vCPUs (AMD EPYC).", "r²SCAN single point, 36 runs (spin-polarised): from 3.5 min (108 atoms, 12 k-points) to 19 min (180 atoms, 18 k-points) on 16 vCPUs, summing to 5.8 h.", "r²SCAN single point, 2 runs (180 atoms, spin-polarised): 9.3 min (12 k-points) and 13 min (18 k-points) on 32 vCPUs (AMD EPYC).", "phono3py and FourPhonon, phonon Boltzmann transport with three-phonon scattering and randomly sampled four-phonon processes, after a fit of force constants to given forces (18 atoms, 441 three-phonon q-points): 3.6 min on 16 vCPUs (AMD EPYC).", "Together these used 106 vCPU-hours."]}}